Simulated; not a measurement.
{"series": "Ions by the loss of X from Pd(NH2)X, in the gas", "what_changes": "the ligand X", "about": "These values are gathered from the members' own records, and the series may have further members that aren't given here. A pair of members is compared in the methods that have both. The methods disagree on it if two put it in opposite orders, each by more than any stated margin, and it's otherwise too close to tell if one is within that margin. Signs are counted likewise. A percentage is null where the mean size is within the margin. Agreement between methods doesn't show that they're right.", "quantities": [{"quantity": "the threshold at 0 K of dissociative attachment, with the electron on what is lost, in eV", "methods_and_checks": ["A threshold is the least energy that an electron has to bring for the parts at rest, with no barrier or resonance calculated, and a negative one means that the step gives out energy. Single points in PySCF, in a triple-zeta basis with diffuse functions (quadruple zeta for CCSD(T)), on ωB97X-D3(BJ) structures, with a shared spin–orbit shift and, unless the value is vertical, zero-point energy. A member may never have been made. Each ion has the lowest form that any start reached. Other isomers weren't searched for, and may lie lower. Thresholds of attachment aren't checked against measurements."], "members": [{"member": "e⁻ + PdCp(NH2) → Pd(NH2) + Cp⁻ (X = Cp)", "note": "ωB97M-V is 0.48 eV from CCSD(T) for this value, so the main value is unsure.", "ωB97M-V": 0.32, "PBE0-D3(BJ)": 0.48, "r²SCAN-D4": 0.74, "B2GP-PLYP-D3(BJ)": 0.77, "CCSD(T)": 0.8}, {"member": "e⁻ + Pd(allyl)(NH2) → Pd(NH2) + allyl⁻ (X = allyl, allyl)", "note": "ωB97M-V is 0.54 eV from CCSD(T) for this value, so the main value is unsure.", "ωB97M-V": 2.02, "PBE0-D3(BJ)": 2.24, "r²SCAN-D4": 2.51, "B2GP-PLYP-D3(BJ)": 2.62, "CCSD(T)": 2.56}, {"member": "e⁻ + Pd(NH2)(acac) → Pd(NH2) + acac⁻ (X = acac, acetylacetonato)", "ωB97M-V": 0.05, "PBE0-D3(BJ)": 0.2, "r²SCAN-D4": 0.49, "B2GP-PLYP-D3(BJ)": 0.29}, {"member": "e⁻ + Pd(NH2)(hfac) → Pd(NH2) + hfac⁻ (X = hfac, hexafluoroacetylacetonato)", "ωB97M-V": -0.96, "PBE0-D3(BJ)": -0.82, "r²SCAN-D4": -0.54, "B2GP-PLYP-D3(BJ)": -0.72}], "agreement": {"margin": 0.05, "all methods": {"on_each_member's_sign": {"agree": 3, "disagree": 0, "too_close_to_tell": 1}, "on_each_pair's_order": {"agree": 6, "disagree": 0}}, "PBE0-D3(BJ) against ωB97M-V": {"on_each_member's_sign": {"agree": 3, "disagree": 0, "too_close_to_tell": 1}, "on_each_pair's_order": {"agree": 6, "disagree": 0}, "mean_difference": 0.168, "mean_absolute_difference_as_percent_of_the_mean_size": 20.0, "mean_absolute_difference_in_changes_between_members_as_percent_of_their_mean_size": 2.7}, "r²SCAN-D4 against ωB97M-V": {"on_each_member's_sign": {"agree": 3, "disagree": 0, "too_close_to_tell": 1}, "on_each_pair's_order": {"agree": 6, "disagree": 0}, "mean_difference": 0.442, "mean_absolute_difference_as_percent_of_the_mean_size": 52.8, "mean_absolute_difference_in_changes_between_members_as_percent_of_their_mean_size": 2.5}, "B2GP-PLYP-D3(BJ) against ωB97M-V": {"on_each_member's_sign": {"agree": 3, "disagree": 0, "too_close_to_tell": 1}, "on_each_pair's_order": {"agree": 6, "disagree": 0}, "mean_difference": 0.383, "mean_absolute_difference_as_percent_of_the_mean_size": 45.7, "mean_absolute_difference_in_changes_between_members_as_percent_of_their_mean_size": 14.0}, "CCSD(T) against ωB97M-V": {"on_each_member's_sign": {"agree": 2, "disagree": 0}, "on_each_pair's_order": {"agree": 1, "disagree": 0}, "mean_difference": 0.51, "mean_absolute_difference_as_percent_of_the_mean_size": 43.6, "mean_absolute_difference_in_changes_between_members_as_percent_of_their_mean_size": 3.5}}}, {"quantity": "the threshold at 0 K of dissociative ionisation, in eV", "methods_and_checks": ["A threshold is the least energy that an electron has to bring for the parts at rest, with no barrier or resonance calculated, and a negative one means that the step gives out energy. Single points in PySCF, in a triple-zeta basis with diffuse functions (quadruple zeta for CCSD(T)), on ωB97X-D3(BJ) structures, with a shared spin–orbit shift and, unless the value is vertical, zero-point energy. A member may never have been made. Each ion has the lowest form that any start reached. Other isomers weren't searched for, and may lie lower. The check that follows covers only the members that are marked as within it. On 16 measured thresholds of dissociative ionisation (of halomethanes, three hydrides and three carbonyls), ωB97M-V is off by a mean of 0.25 eV (2.1%), which passes the limit of 3% that was set beforehand, as do its trends."], "members": [{"member": "e⁻ + PdCp(NH2) → Pd(NH2)⁺ + Cp + 2 e⁻ (X = Cp)", "note": "ωB97M-V is 0.60 eV from CCSD(T) for this value, so the main value is unsure. CCSD(T) is unsure, since its triples move it by 0.75 eV for this value.", "ωB97M-V": 9.85, "PBE0-D3(BJ)": 9.95, "r²SCAN-D4": 10.24, "B2GP-PLYP-D3(BJ)": 10.41, "CCSD(T)": 10.45}, {"member": "e⁻ + Pd(allyl)(NH2) → Pd(NH2)⁺ + allyl + 2 e⁻ (X = allyl, allyl)", "note": "ωB97M-V is 0.61 eV from CCSD(T) for this value, so the main value is unsure. CCSD(T) is unsure, since its triples move it by 0.74 eV for this value.", "ωB97M-V": 10.26, "PBE0-D3(BJ)": 10.37, "r²SCAN-D4": 10.66, "B2GP-PLYP-D3(BJ)": 10.89, "CCSD(T)": 10.87}, {"member": "e⁻ + Pd(NH2)(acac) → Pd(NH2)⁺ + acac + 2 e⁻ (X = acac, acetylacetonato)", "ωB97M-V": 10.51, "PBE0-D3(BJ)": 10.62, "r²SCAN-D4": 11.01, "B2GP-PLYP-D3(BJ)": 10.9}, {"member": "e⁻ + Pd(NH2)(hfac) → Pd(NH2)⁺ + hfac + 2 e⁻ (X = hfac, hexafluoroacetylacetonato)", "ωB97M-V": 10.79, "PBE0-D3(BJ)": 10.9, "r²SCAN-D4": 11.29, "B2GP-PLYP-D3(BJ)": 11.25}], "agreement": {"margin": 0.05, "all methods": {"on_each_member's_sign": {"agree": 4, "disagree": 0}, "on_each_pair's_order": {"agree": 5, "disagree": 0, "too_close_to_tell": 1}}, "PBE0-D3(BJ) against ωB97M-V": {"on_each_member's_sign": {"agree": 4, "disagree": 0}, "on_each_pair's_order": {"agree": 6, "disagree": 0}, "mean_difference": 0.107, "mean_absolute_difference_as_percent_of_the_mean_size": 1.0, "mean_absolute_difference_in_changes_between_members_as_percent_of_their_mean_size": 1.0}, "r²SCAN-D4 against ωB97M-V": {"on_each_member's_sign": {"agree": 4, "disagree": 0}, "on_each_pair's_order": {"agree": 6, "disagree": 0}, "mean_difference": 0.448, "mean_absolute_difference_as_percent_of_the_mean_size": 4.3, "mean_absolute_difference_in_changes_between_members_as_percent_of_their_mean_size": 14.0}, "B2GP-PLYP-D3(BJ) against ωB97M-V": {"on_each_member's_sign": {"agree": 4, "disagree": 0}, "on_each_pair's_order": {"agree": 5, "disagree": 0, "too_close_to_tell": 1}, "mean_difference": 0.51, "mean_absolute_difference_as_percent_of_the_mean_size": 4.9, "mean_absolute_difference_in_changes_between_members_as_percent_of_their_mean_size": 26.7}, "CCSD(T) against ωB97M-V": {"on_each_member's_sign": {"agree": 2, "disagree": 0}, "on_each_pair's_order": {"agree": 1, "disagree": 0}, "mean_difference": 0.605, "mean_absolute_difference_as_percent_of_the_mean_size": 6.0, "mean_absolute_difference_in_changes_between_members_as_percent_of_their_mean_size": 2.4}}}, {"quantity": "the threshold at 0 K of dissociative attachment, with the electron on what remains, in eV", "methods_and_checks": ["A threshold is the least energy that an electron has to bring for the parts at rest, with no barrier or resonance calculated, and a negative one means that the step gives out energy. Single points in PySCF, in a triple-zeta basis with diffuse functions (quadruple zeta for CCSD(T)), on ωB97X-D3(BJ) structures, with a shared spin–orbit shift and, unless the value is vertical, zero-point energy. A member may never have been made. Each ion has the lowest form that any start reached. Other isomers weren't searched for, and may lie lower. Thresholds of attachment aren't checked against measurements."], "members": [{"member": "e⁻ + PdCp(NH2) → Pd(NH2)⁻ + Cp (X = Cp)", "ωB97M-V": 1.09, "PBE0-D3(BJ)": 1.13, "r²SCAN-D4": 1.19, "B2GP-PLYP-D3(BJ)": 1.18, "CCSD(T)": 1.24}, {"member": "e⁻ + Pd(allyl)(NH2) → Pd(NH2)⁻ + allyl (X = allyl, allyl)", "ωB97M-V": 1.49, "PBE0-D3(BJ)": 1.55, "r²SCAN-D4": 1.61, "B2GP-PLYP-D3(BJ)": 1.67, "CCSD(T)": 1.66}, {"member": "e⁻ + Pd(NH2)(acac) → Pd(NH2)⁻ + acac (X = acac, acetylacetonato)", "ωB97M-V": 1.75, "PBE0-D3(BJ)": 1.8, "r²SCAN-D4": 1.96, "B2GP-PLYP-D3(BJ)": 1.68}, {"member": "e⁻ + Pd(NH2)(hfac) → Pd(NH2)⁻ + hfac (X = hfac, hexafluoroacetylacetonato)", "ωB97M-V": 2.03, "PBE0-D3(BJ)": 2.08, "r²SCAN-D4": 2.23, "B2GP-PLYP-D3(BJ)": 2.03}], "agreement": {"margin": 0.05, "all methods": {"on_each_member's_sign": {"agree": 4, "disagree": 0}, "on_each_pair's_order": {"agree": 5, "disagree": 0, "too_close_to_tell": 1}}, "PBE0-D3(BJ) against ωB97M-V": {"on_each_member's_sign": {"agree": 4, "disagree": 0}, "on_each_pair's_order": {"agree": 6, "disagree": 0}, "mean_difference": 0.05, "mean_absolute_difference_as_percent_of_the_mean_size": 3.1, "mean_absolute_difference_in_changes_between_members_as_percent_of_their_mean_size": 1.9}, "r²SCAN-D4 against ωB97M-V": {"on_each_member's_sign": {"agree": 4, "disagree": 0}, "on_each_pair's_order": {"agree": 6, "disagree": 0}, "mean_difference": 0.158, "mean_absolute_difference_as_percent_of_the_mean_size": 9.9, "mean_absolute_difference_in_changes_between_members_as_percent_of_their_mean_size": 13.3}, "B2GP-PLYP-D3(BJ) against ωB97M-V": {"on_each_member's_sign": {"agree": 4, "disagree": 0}, "on_each_pair's_order": {"agree": 5, "disagree": 0, "too_close_to_tell": 1}, "mean_difference": 0.05, "mean_absolute_difference_as_percent_of_the_mean_size": 5.3, "mean_absolute_difference_in_changes_between_members_as_percent_of_their_mean_size": 27.3}, "CCSD(T) against ωB97M-V": {"on_each_member's_sign": {"agree": 2, "disagree": 0}, "on_each_pair's_order": {"agree": 1, "disagree": 0}, "mean_difference": 0.16, "mean_absolute_difference_as_percent_of_the_mean_size": 12.4, "mean_absolute_difference_in_changes_between_members_as_percent_of_their_mean_size": 5.0}}}]}